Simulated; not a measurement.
{"formula": "LaRu4Sb12", "space_group": "Im-3", "property": "surface energy and work function", "of": {"face": "(1 1 0)", "terminations": ["Sb, with 2 Sb at 0.16 Å beneath it as cut", "2 Sb, with Ru2Sb2 at 1.05 Å beneath it as cut"]}, "method": {"name": "r²SCAN on a slab", "program": "dft", "known_error": "In our r²SCAN tests, work functions were 0.2 eV too low on average and up to 0.7 (37 faces of 16 crystals), and five elements' mean surface energies within 21% of measurement; compounds' are untested."}, "notes": ["The surface stress is rough: in our test on one face of a metal, it went from 0.8 to 1.9 N/m with the mesh and the thickness.", "The slab's two sides differ, so its energy and stress are their means, and any pair of numbers is in the order of the terminations.", "The slab is bare and stoichiometric. A learned potential (PET-OMat) chose its cut and starting positions, from which r²SCAN relaxed it, with its middle held. A reconstruction may have been missed, and no other thickness was tried.", "The values leave out spin–orbit coupling."], "structure": {"cell": {"a": 9.337}, "sites": [["La", "2a", 0, 0, 0], ["Ru", "8c", 0.25, 0.25, 0.25], ["Sb", "24g", 0, 0.1582, 0.3413]], "relaxed_in": "r²SCAN", "starting_structure": "a calculated one from the Materials Project", "slab": {"atoms": 34, "thickness_A": 13.2, "surface_cell": {"a": 8.09, "b": 8.09, "gamma": 109.5}}}, "values": {"mean_surface_energy_J_per_m2": 1.05, "work_function_eV": [4.54, 4.76], "mean_tensile_surface_stress_averaged_over_directions_N_per_m": 0.2, "outer_atoms_move_out_from_slab_middle_A": [{"Sb": -0.16}, {"Sb": -0.03}]}, "ground_state": {"method": "r²SCAN", "program": "dft", "energy_above_hull_meV_per_atom": 0, "magnetic_order": "none"}, "notes_on_the_results": {"notes": ["The cut breaks 6.5 Ru–Sb (2.63 Å), 4.9 La–Sb (3.51 Å) and 3.2 Sb–Sb (2.95 to 2.96 Å) bonds per nm², for the two new faces together.", "Another cut of this face gives 1.07 J/m², as the mean of its two sides.", "The remaining notes are on the crystal's structure and ground state.", "The ground state's Fermi level lies about 0.7 eV below a gap of about 0.4 eV, with 1 hole between them for every 17 atoms."]}, "run_times": {"this_property": ["The learned potential PET-OMat, first guess at the structure, which DFT may not use (17 atoms): 7 s on 4 vCPUs (Intel Xeon).", "The learned potential PET-OMat, screening and relaxations of candidate slabs, 3 runs (at most 112 atoms): from 96 s (1 face) to 3.5 min (8 faces) on 16 vCPUs (AMD EPYC), summing to 7.0 min.", "r²SCAN relaxation in a fixed cell, 5 runs (cell with vacuum): from 82 s (34 atoms, 25 k-points, 7 steps) to 2.7 min (51 atoms, 15 k-points, 6 steps) on 16 vCPUs, summing to 12 min.", "r²SCAN single point, 9 runs: from 52 s (17 atoms, 504 k-points) to 3.0 min (51 atoms, 35 k-points, cell with vacuum) on 16 vCPUs, summing to 17 min.", "Together these used 9.6 vCPU-hours.", "These runs were for 5 cuts of its faces together."]}}